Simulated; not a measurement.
{"kind": "the pinning of a ferroelectric domain wall by a point defect", "material": "ZnO", "phase": "wurtzite (P6₃mc), whose non-polar parent has flat hexagonal layers. That phase is assumed, and needn't be the stable one, nor switch in practice", "condition": "on its own relaxed lattice", "wall": "180° wall on (10-10), the zigzag inversion boundary IDB*", "defect": "Al in place of Zn, with a charge of +1", "site": "at (0.333, 0.667, 0) of the non-polar parent's cell", "method": "Plane-wave PAW DFT at 0 K, with no applied field and no zero-point energy, in our DFT code, whose builds are named with the runs below. The main method is r²SCAN+rVV10, on whose forces the structures were relaxed. The periodic cell has 432 sites and two walls, and is 25 Å long. Its vectors are held at the clean cell's, midway through a step. The defect repeats every 12.9 Å along the wall, one to 201 Å², and every energy is for that area. A uniform background balances its charge, with no correction. Its images make a charged sheet, whose field can attract a wall that is more polarisable than a domain. One wall was put at 4 places, 2.8 Å apart. At each, the defect began on its own site, wherever the switching had carried that, and its diffusion wasn't searched. Deep in a domain the defect lies 7.5 Å or more from either wall. Each time DFT relaxed it, the learned potential PET-MAD then relaxed 11 shaken copies, and DFT tried the lowest other forms that it found, and those from the wall's other places, if any. A wall's stated distance leaves out any slide or lean of under a fifth of a step. At its lowest place, the host's moves and any empty site count from a clean cell whose wall lies only about there, which can shift them by 0.1 Å or more. A climbing elastic band joins each place to the next. It began on the clean wall's path, and on another too where PET-MAD found a lower one from other orders of the moving rows. The wall was held flat, so that all the rows of atoms in one plane reverse together, and PET-MAD proposed the band's steps. A wall that moves row by row meets lower barriers. The values in r²SCAN, PBEsol, LDA and HSE06 are single points on the main method's structures, stretched to each one's own lattice, which tend to agree better than separate relaxations would. Our DFT code's energies are on a shifted 2×2×1 k-mesh, at a cutoff of 540 eV (510 in HSE06). Its search for lower electronic states was on for each of those points, which were closed shells, without spin.", "numerical_checks": "For 55 cases in AlN, GaN and ZnO, a cell of 1.5 or 2 times the area, with longer columns, changed 54 bindings by 0.012 eV on average (7% of their mean size, and 0.15 eV at most, though some under 0.04 eV rose by half or more), and one by 0.22 eV, or 46% (GaN's N vacancy with a charge of +3, which took another form in the wider cell). But the barrier through the defect, less the clean wall's, fell in 46 of the 47 that have one, on average by about 100% of its mean size, and in nine enough to change its sign. For three defects in PbTiO₃, at 2.25 times the area, those two changes were 27% and 87%. For six at HfO₂'s Pbca wall, at twice the area, they were 7% and 104%, and for a charged vacancy the second changed sign. At another of HfO₂'s (010) walls three bindings fell by 8 to 38%, most for a charged vacancy that had held the wall partway through a step. So barriers, and such bindings, hold only for the cell that is named. Other walls of fluorites, and the niobates, hadn't been compared so. In 16 cases VASP's bindings on the same structures differed by 4% on average. Three times as many shaken copies changed none of 15 defects in AlN, HfO₂ and PbTiO₃ by over 1 meV, but shakes can miss a lower form altogether. Only fluorites can have had such starts, and the method says if they did. ", "series": ["The 180° wall on (10-10), the zigzag inversion boundary IDB*, in ZnO, on its own relaxed lattice, with a defect at (0.333, 0.667, 0) of the non-polar parent's cell, in a supercell of 432 sites, changing the defect", "The 180° wall on (10-10), the zigzag inversion boundary IDB*, in ZnO, with Al in place of Zn, with a charge of +1, at (0.333, 0.667, 0) of the non-polar parent's cell, changing the cell's width"], "lab_check": "No measured barrier or binding energy was found, nor any directly measured wall energy, so those are unchecked. The main method met five of six marks on walls' structure and gap, which were set beforehand. At GaN's (10-10) wall one domain's Ga layers lie 7.5 pm along c from the other's N layers, against a measured 8 ± 1 (7% less), and the wall expands by 4.7 pm, against 0 ± 4, which is the miss (1.7% of the planes' spacing; Labat et al., doi:10.1021/acsnano.5b03857). That plane is lower than (11-20), as is seen. The gap there is unchanged within 0.4%, where luminescence suggests a fall of 0.55% (arXiv:1607.04036). That met its mark only barely, so small changes of a gap shouldn't be trusted. In GaN with 31% Sc, the steps between facing columns are 2% larger for the metals, and 15% smaller for N, than those imaged in a film that its authors modelled at that share (arXiv:2312.08645).", "frame": "The wall lies in the xy plane, with the domain A above it and B below, and a step moves it upwards, so that B grows. From the non-polar parent, A's cations are shifted against its anions towards +x, and B's towards −x, and at a 90° wall both towards +z as well. A row is a line of atoms along x.", "meanings": "The binding energy is how far the lowest of the wall's places lies below the defect deep in the domain that it prefers. It's about zero or negative for a defect that repels the wall. The highest climb is the largest rise from any place to a later one as the wall passes, where steps beyond those calculated are taken to have the clean barrier.", "binding_energy_eV": {"r²SCAN+rVV10": 0.122, "r²SCAN": 0.12, "PBEsol": 0.113, "LDA": 0.119, "HSE06": 0.117}, "energy_deep_in_B_less_that_deep_in_A_eV": {"r²SCAN+rVV10": -0.002, "r²SCAN": -0.002, "PBEsol": -0.003, "LDA": -0.003, "HSE06": -0.003}, "clean_wall's_barrier_eV": {"r²SCAN+rVV10": 2.947, "r²SCAN": 2.891, "PBEsol": 2.845, "LDA": 3.099, "HSE06": 2.872}, "barrier_of_the_step_through_the_defect_upwards_and_downwards_eV": {"r²SCAN+rVV10": [2.744, 2.906], "r²SCAN": [2.685, 2.842], "PBEsol": [2.568, 2.712], "LDA": [2.794, 2.948], "HSE06": [2.648, 2.795]}, "highest_climb_to_pass_the_defect_upwards_and_downwards_eV": {"r²SCAN+rVV10": [3.069, 3.07], "r²SCAN": [3.011, 3.013], "PBEsol": [2.958, 2.961], "LDA": [3.218, 3.221], "HSE06": [2.989, 2.991]}, "agreement": "The methods agree on the sign of the defect's binding energy to the wall, and span 7% of the largest value. The methods agree on the sign of the barrier of the step through the defect, as the mean of its two directions, less the clean wall's, and span 46% of the largest value. The methods agree on the sign of the highest climb to pass the defect, in the harder direction, less the clean wall's barrier, and span 6% of the largest value.", "as_the_wall_passes": {"states": ["defect deep in A", "wall 3.7 Å below the defect", "top of band 1", "wall 0.9 Å below the defect", "top of band 2", "wall 1.9 Å above the defect", "top of band 3", "wall 4.7 Å above the defect", "defect deep in B"], "energies_eV": {"r²SCAN+rVV10": [0.0, 0.015, 2.81, 0.039, 2.783, -0.123, 2.926, -0.011, -0.002], "r²SCAN": [0.0, 0.016, 2.759, 0.035, 2.72, -0.122, 2.871, -0.013, -0.002], "PBEsol": [0.0, 0.016, 2.716, 0.029, 2.597, -0.116, 2.824, -0.014, -0.003], "LDA": [0.0, 0.016, 2.961, 0.032, 2.826, -0.122, 3.076, -0.015, -0.003], "HSE06": [0.0, 0.019, 2.748, 0.028, 2.676, -0.119, 2.854, -0.013, -0.003]}}, "in_r²SCAN+rVV10": {"clean_wall_energy_mJ_per_m2": 185, "single_domain": {"lattice_Å": {"a": 3.226, "c": 5.195}, "change_of_polarisation_as_the_wall_passes_by_Berry_phases_µC_per_cm2": 170.3}, "deep_in_A": {"Al in place of Zn": {"distances_to_the_nearest_counter_ions_Å": [1.79, 1.79, 1.79, 1.79, 3.21], "Bader_charge": 2.56}, "furthest_move_of_a_host_atom": "O, by 0.19 Å"}, "deep_in_B": {"Al in place of Zn": {"distances_to_the_nearest_counter_ions_Å": [1.79, 1.79, 1.79, 1.79, 3.21], "Bader_charge": 2.56}, "furthest_move_of_a_host_atom": "O, by 0.18 Å"}, "at_the_lowest_of_the_wall's_places": {"Al in place of Zn": {"distances_to_the_nearest_counter_ions_Å": [1.78, 1.78, 1.79, 1.79, 3.22], "Bader_charge": 2.56}, "furthest_move_of_a_host_atom": "O, by 0.19 Å"}}, "from_the_last_filled_level_to_the_first_empty_one_on_the_k-mesh_deep_in_A_deep_in_B_and_at_the_lowest_place_eV": {"about": "The charged sheet bends the bands across this cell, which can narrow these by 1 eV or more, and in a squat cell its images can widen them. So they're neither the crystal's gap nor a lone defect's level.", "r²SCAN+rVV10": [1.63, 1.63, 1.62], "HSE06": [2.86, 2.86, 2.86], "with_the_walls_and_no_defect": {"r²SCAN+rVV10": 1.68, "HSE06": 2.93}}, "structure_in_r²SCAN+rVV10": {"about": "The atoms within 3.9 Å of the defect at the lowest of the wall's places, in Å from it.", "atoms": ["Al 0.000 0.000 0.000", "O 0.558 -1.469 0.831", "O 0.555 1.470 0.832", "O 0.563 0.001 -1.701", "O -1.794 -0.001 -0.014", "Zn -2.560 1.618 0.892", "Zn -2.561 -1.618 0.891", "Zn 2.594 -0.001 -1.886", "O 3.219 0.000 -0.025", "Zn 0.014 3.220 -0.004", "Zn 0.013 -3.221 -0.005", "Zn -2.614 -0.001 -1.890", "Zn -0.009 1.620 -2.798", "Zn -0.010 -1.621 -2.798", "Zn 2.672 -1.614 0.894", "Zn 2.674 1.612 0.894", "Zn 0.640 1.603 2.860", "Zn 0.640 -1.605 2.861", "O -1.954 3.214 -0.022", "O -1.954 -3.215 -0.023", "O 0.049 -0.001 3.768", "O 0.625 -3.216 -1.866", "O 0.624 3.217 -1.867", "O -1.972 1.605 -2.793", "O -1.972 -1.607 -2.793"]}, "run_times": ["r²SCAN+rVV10 relaxation of the unit cell in our DFT code, with starts or steps proposed by the learned potential PET-MAD, and its Berry phases (4 atoms): 22 s on 8 vCPUs (AMD EPYC).", "r²SCAN+rVV10 relaxations and elastic bands of a clean wall in our DFT code, with starts or steps proposed by the learned potential PET-MAD (36 atoms): 310 s on 8 vCPUs (AMD EPYC).", "r²SCAN+rVV10 single points in our DFT code, with a search for lower electronic states (36 atoms): 49 s on 8 vCPUs (AMD EPYC).", "r²SCAN+rVV10 relaxations and elastic bands of the clean wall in the defect's cell, in our DFT code, with starts or steps proposed by the learned potential PET-MAD (432 atoms): 11,341 s on 32 vCPUs (AMD EPYC).", "r²SCAN+rVV10 relaxations of the defect with the wall at one place, in our DFT code, with starts or steps proposed by the learned potential PET-MAD, 6 runs (432 atoms): 398 to 671 s each on 32 vCPUs (AMD EPYC).", "r²SCAN+rVV10 relaxations in our DFT code, where the defect's forms at the wall's places differed, from each other's: 9 s on 32 vCPUs (AMD EPYC).", "r²SCAN+rVV10 elastic bands of one step of the wall, in our DFT code, with starts or steps proposed by the learned potential PET-MAD, 3 runs (432 atoms): 8,998 to 11,060 s each on 32 vCPUs (AMD EPYC).", "r²SCAN+rVV10 single points in our DFT code, with a search for lower electronic states, 2 runs (432 atoms): 952 to 2,871 s each on 32 vCPUs (AMD EPYC, Intel Xeon).", "r²SCAN relaxation of the unit cell in our DFT code, with starts or steps proposed by the learned potential PET-MAD, and its Berry phases (4 atoms): 23 s on 8 vCPUs (AMD EPYC).", "r²SCAN single points in our DFT code, with a search for lower electronic states, 2 runs (432 atoms): 1,033 to 2,602 s each on 32 vCPUs (AMD EPYC).", "PBEsol relaxation of the unit cell in our DFT code, with starts or steps proposed by the learned potential PET-MAD, and its Berry phases (4 atoms): 19 s on 8 vCPUs (AMD EPYC).", "PBEsol single points in our DFT code, with a search for lower electronic states, 2 runs (432 atoms): 885 to 1,807 s each on 32 vCPUs (AMD EPYC).", "LDA relaxation of the unit cell in our DFT code, with starts or steps proposed by the learned potential PET-MAD, and its Berry phases (4 atoms): 22 s on 8 vCPUs (AMD EPYC).", "LDA single points in our DFT code, with a search for lower electronic states, 2 runs (432 atoms): 966 to 1,865 s each on 32 vCPUs (AMD EPYC).", "HSE06 relaxation of the unit cell in our DFT code, with starts or steps proposed by the learned potential PET-MAD (4 atoms): 25 s on 8 vCPUs (AMD EPYC).", "HSE06 single points in our DFT code, with a search for lower electronic states, 2 runs (432 atoms): 416 to 748 s each on one H200."]}